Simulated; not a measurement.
{"series": "Ions by the loss of I from MHI2, in the gas", "what_changes": "the central atom, M", "about": "These values are gathered from the members' own records, and the series may have further members that aren't given here. A pair of members is compared in the methods that have both. The methods disagree on it if two put it in opposite orders, each by more than any stated margin, and it's otherwise too close to tell if one is within that margin. Signs are counted likewise. A percentage is null where the mean size is within the margin. Agreement between methods doesn't show that they're right.", "quantities": [{"quantity": "the threshold at 0 K of dissociative attachment, with the electron on what is lost, in eV", "methods_and_checks": ["A threshold is the least energy that an electron has to bring for the parts at rest, with no barrier or resonance calculated, and a negative one means that the step gives out energy. Single points in PySCF, in a triple-zeta basis with diffuse functions (quadruple zeta for CCSD(T)), on ωB97X-D3(BJ) structures, with a shared spin–orbit shift and, unless the value is vertical, zero-point energy. A member may never have been made. Each ion has the lowest form that any start reached. Other isomers weren't searched for, and may lie lower. Thresholds of attachment aren't checked against measurements."], "members": [{"member": "e⁻ + BHI2 → BHI + I⁻", "ωB97M-V": 0.59, "PBE0-D3(BJ)": 0.57, "r²SCAN-D4": 0.42, "B2GP-PLYP-D3(BJ)": 0.58, "CCSD(T)": 0.52}, {"member": "e⁻ + AlHI2 → AlHI + I⁻", "ωB97M-V": 0.53, "PBE0-D3(BJ)": 0.45, "r²SCAN-D4": 0.39, "B2GP-PLYP-D3(BJ)": 0.54, "CCSD(T)": 0.51}, {"member": "e⁻ + GaHI2 → GaHI + I⁻", "ωB97M-V": 0.01, "PBE0-D3(BJ)": 0.06, "r²SCAN-D4": -0.01, "B2GP-PLYP-D3(BJ)": 0.15, "CCSD(T)": 0.07}, {"member": "e⁻ + InHI2 → InHI + I⁻", "ωB97M-V": -0.18, "PBE0-D3(BJ)": -0.18, "r²SCAN-D4": -0.26, "B2GP-PLYP-D3(BJ)": -0.09, "CCSD(T)": -0.17}, {"member": "e⁻ + CHI2 → CHI + I⁻", "note": "The methods disagree on the spin of CHI: the triplet is lower in PBE0-D3(BJ) and r²SCAN-D4, by up to 0.25 eV. The relaxed CHI is taken as the singlet in every method. In the reference determinant of CCSD(T), CHI is a mixture of spins (⟨S²⟩ is 0.48, against 0.00 for a pure singlet), which makes CCSD(T) less sure.", "ωB97M-V": -0.52, "PBE0-D3(BJ)": -0.22, "r²SCAN-D4": -0.26, "B2GP-PLYP-D3(BJ)": -0.36, "CCSD(T)": -0.51}, {"member": "e⁻ + SiHI2 → SiHI + I⁻", "ωB97M-V": -1.2, "PBE0-D3(BJ)": -0.83, "r²SCAN-D4": -0.79, "B2GP-PLYP-D3(BJ)": -0.94, "CCSD(T)": -1.13}, {"member": "e⁻ + GeHI2 → GeHI + I⁻", "ωB97M-V": -1.62, "PBE0-D3(BJ)": -1.38, "r²SCAN-D4": -1.36, "B2GP-PLYP-D3(BJ)": -1.43, "CCSD(T)": -1.59}, {"member": "e⁻ + SnHI2 → SnHI + I⁻", "ωB97M-V": -1.63, "PBE0-D3(BJ)": -1.47, "r²SCAN-D4": -1.45, "B2GP-PLYP-D3(BJ)": -1.53, "CCSD(T)": -1.65}], "agreement": {"margin": 0.05, "all methods": {"on_each_member's_sign": {"agree": 7, "disagree": 0, "too_close_to_tell": 1}, "on_each_pair's_order": {"agree": 25, "disagree": 0, "too_close_to_tell": 3}}, "PBE0-D3(BJ) against ωB97M-V": {"on_each_member's_sign": {"agree": 7, "disagree": 0, "too_close_to_tell": 1}, "on_each_pair's_order": {"agree": 26, "disagree": 0, "too_close_to_tell": 2}, "mean_difference": 0.128, "mean_absolute_difference_as_percent_of_the_mean_size": 19.4, "mean_absolute_difference_in_changes_between_members_as_percent_of_their_mean_size": 18.4}, "r²SCAN-D4 against ωB97M-V": {"on_each_member's_sign": {"agree": 7, "disagree": 0, "too_close_to_tell": 1}, "on_each_pair's_order": {"agree": 25, "disagree": 0, "too_close_to_tell": 3}, "mean_difference": 0.0875, "mean_absolute_difference_as_percent_of_the_mean_size": 24.2, "mean_absolute_difference_in_changes_between_members_as_percent_of_their_mean_size": 24.1}, "B2GP-PLYP-D3(BJ) against ωB97M-V": {"on_each_member's_sign": {"agree": 7, "disagree": 0, "too_close_to_tell": 1}, "on_each_pair's_order": {"agree": 26, "disagree": 0, "too_close_to_tell": 2}, "mean_difference": 0.118, "mean_absolute_difference_as_percent_of_the_mean_size": 15.3, "mean_absolute_difference_in_changes_between_members_as_percent_of_their_mean_size": 10.0}, "CCSD(T) against ωB97M-V": {"on_each_member's_sign": {"agree": 7, "disagree": 0, "too_close_to_tell": 1}, "on_each_pair's_order": {"agree": 26, "disagree": 0, "too_close_to_tell": 2}, "mean_difference": 0.00875, "mean_absolute_difference_as_percent_of_the_mean_size": 4.6, "mean_absolute_difference_in_changes_between_members_as_percent_of_their_mean_size": 5.1}}}, {"quantity": "the threshold at 0 K of dissociative ionisation, in eV", "methods_and_checks": ["A threshold is the least energy that an electron has to bring for the parts at rest, with no barrier or resonance calculated, and a negative one means that the step gives out energy. Single points in PySCF, in a triple-zeta basis with diffuse functions (quadruple zeta for CCSD(T)), on ωB97X-D3(BJ) structures, with a shared spin–orbit shift and, unless the value is vertical, zero-point energy. A member may never have been made. Each ion has the lowest form that any start reached. Other isomers weren't searched for, and may lie lower. The check that follows covers only the members that are marked as within it. On 16 measured thresholds of dissociative ionisation (of halomethanes, three hydrides and three carbonyls), ωB97M-V is off by a mean of 0.25 eV (2.1%), which passes the limit of 3% that was set beforehand, as do its trends."], "members": [{"member": "e⁻ + BHI2 → BHI⁺ + I + 2 e⁻", "ωB97M-V": 10.73, "PBE0-D3(BJ)": 10.97, "r²SCAN-D4": 10.91, "B2GP-PLYP-D3(BJ)": 10.73, "CCSD(T)": 10.71}, {"member": "e⁻ + AlHI2 → AlHI⁺ + I + 2 e⁻", "ωB97M-V": 10.5, "PBE0-D3(BJ)": 10.65, "r²SCAN-D4": 10.67, "B2GP-PLYP-D3(BJ)": 10.54, "CCSD(T)": 10.55}, {"member": "e⁻ + GaHI2 → GaHI⁺ + I + 2 e⁻", "ωB97M-V": 10.12, "PBE0-D3(BJ)": 10.25, "r²SCAN-D4": 10.31, "B2GP-PLYP-D3(BJ)": 10.19, "CCSD(T)": 10.16}, {"member": "e⁻ + InHI2 → InHI⁺ + I + 2 e⁻", "ωB97M-V": 9.79, "PBE0-D3(BJ)": 9.87, "r²SCAN-D4": 9.91, "B2GP-PLYP-D3(BJ)": 9.84, "CCSD(T)": 9.81}, {"member": "e⁻ + CHI2 → CHI⁺ + I + 2 e⁻", "ωB97M-V": 11.04, "PBE0-D3(BJ)": 11.22, "r²SCAN-D4": 11.14, "B2GP-PLYP-D3(BJ)": 11.01, "CCSD(T)": 10.94}, {"member": "e⁻ + SiHI2 → SiHI⁺ + I + 2 e⁻", "ωB97M-V": 10.53, "PBE0-D3(BJ)": 10.78, "r²SCAN-D4": 10.76, "B2GP-PLYP-D3(BJ)": 10.61, "CCSD(T)": 10.58}, {"member": "e⁻ + GeHI2 → GeHI⁺ + I + 2 e⁻", "ωB97M-V": 10.24, "PBE0-D3(BJ)": 10.42, "r²SCAN-D4": 10.43, "B2GP-PLYP-D3(BJ)": 10.32, "CCSD(T)": 10.28}, {"member": "e⁻ + SnHI2 → SnHI⁺ + I + 2 e⁻", "ωB97M-V": 9.99, "PBE0-D3(BJ)": 10.1, "r²SCAN-D4": 10.1, "B2GP-PLYP-D3(BJ)": 10.04, "CCSD(T)": 10.0}], "agreement": {"margin": 0.05, "all methods": {"on_each_member's_sign": {"agree": 8, "disagree": 0}, "on_each_pair's_order": {"agree": 27, "disagree": 0, "too_close_to_tell": 1}}, "PBE0-D3(BJ) against ωB97M-V": {"on_each_member's_sign": {"agree": 8, "disagree": 0}, "on_each_pair's_order": {"agree": 27, "disagree": 0, "too_close_to_tell": 1}, "mean_difference": 0.165, "mean_absolute_difference_as_percent_of_the_mean_size": 1.6, "mean_absolute_difference_in_changes_between_members_as_percent_of_their_mean_size": 14.5}, "r²SCAN-D4 against ωB97M-V": {"on_each_member's_sign": {"agree": 8, "disagree": 0}, "on_each_pair's_order": {"agree": 27, "disagree": 0, "too_close_to_tell": 1}, "mean_difference": 0.161, "mean_absolute_difference_as_percent_of_the_mean_size": 1.6, "mean_absolute_difference_in_changes_between_members_as_percent_of_their_mean_size": 11.0}, "B2GP-PLYP-D3(BJ) against ωB97M-V": {"on_each_member's_sign": {"agree": 8, "disagree": 0}, "on_each_pair's_order": {"agree": 27, "disagree": 0, "too_close_to_tell": 1}, "mean_difference": 0.0425, "mean_absolute_difference_as_percent_of_the_mean_size": 0.5, "mean_absolute_difference_in_changes_between_members_as_percent_of_their_mean_size": 9.0}, "CCSD(T) against ωB97M-V": {"on_each_member's_sign": {"agree": 8, "disagree": 0}, "on_each_pair's_order": {"agree": 27, "disagree": 0, "too_close_to_tell": 1}, "mean_difference": 0.0113, "mean_absolute_difference_as_percent_of_the_mean_size": 0.4, "mean_absolute_difference_in_changes_between_members_as_percent_of_their_mean_size": 10.8}}}, {"quantity": "the threshold at 0 K of dissociative attachment, with the electron on what remains, in eV", "methods_and_checks": ["A threshold is the least energy that an electron has to bring for the parts at rest, with no barrier or resonance calculated, and a negative one means that the step gives out energy. Single points in PySCF, in a triple-zeta basis with diffuse functions (quadruple zeta for CCSD(T)), on ωB97X-D3(BJ) structures, with a shared spin–orbit shift and, unless the value is vertical, zero-point energy. A member may never have been made. Each ion has the lowest form that any start reached. Other isomers weren't searched for, and may lie lower. Thresholds of attachment aren't checked against measurements."], "members": [{"member": "e⁻ + BHI2 → BHI⁻ + I", "ωB97M-V": 2.29, "PBE0-D3(BJ)": 2.55, "r²SCAN-D4": 2.52, "B2GP-PLYP-D3(BJ)": 2.48, "CCSD(T)": 2.24}, {"member": "e⁻ + AlHI2 → AlHI⁻ + I", "ωB97M-V": 1.51, "PBE0-D3(BJ)": 1.65, "r²SCAN-D4": 1.73, "B2GP-PLYP-D3(BJ)": 1.7, "CCSD(T)": 1.54}, {"member": "e⁻ + GaHI2 → GaHI⁻ + I", "ωB97M-V": 0.71, "PBE0-D3(BJ)": 0.93, "r²SCAN-D4": 0.94, "B2GP-PLYP-D3(BJ)": 0.96, "CCSD(T)": 0.79}, {"member": "e⁻ + InHI2 → InHI⁻ + I", "ωB97M-V": 0.42, "PBE0-D3(BJ)": 0.55, "r²SCAN-D4": 0.53, "B2GP-PLYP-D3(BJ)": 0.53, "CCSD(T)": 0.41}, {"member": "e⁻ + CHI2 → CHI⁻ + I", "ωB97M-V": 0.71, "PBE0-D3(BJ)": 0.91, "r²SCAN-D4": 0.81, "B2GP-PLYP-D3(BJ)": 0.84, "CCSD(T)": 0.72}, {"member": "e⁻ + SiHI2 → SiHI⁻ + I", "ωB97M-V": 0.32, "PBE0-D3(BJ)": 0.54, "r²SCAN-D4": 0.54, "B2GP-PLYP-D3(BJ)": 0.53, "CCSD(T)": 0.33}, {"member": "e⁻ + GeHI2 → GeHI⁻ + I", "ωB97M-V": -0.22, "PBE0-D3(BJ)": 0.01, "r²SCAN-D4": -0.01, "B2GP-PLYP-D3(BJ)": -0.01, "CCSD(T)": -0.2}, {"member": "e⁻ + SnHI2 → SnHI⁻ + I", "ωB97M-V": -0.31, "PBE0-D3(BJ)": -0.12, "r²SCAN-D4": -0.14, "B2GP-PLYP-D3(BJ)": -0.15, "CCSD(T)": -0.31}], "agreement": {"margin": 0.05, "all methods": {"on_each_member's_sign": {"agree": 7, "disagree": 0, "too_close_to_tell": 1}, "on_each_pair's_order": {"agree": 26, "disagree": 0, "too_close_to_tell": 2}}, "PBE0-D3(BJ) against ωB97M-V": {"on_each_member's_sign": {"agree": 7, "disagree": 0, "too_close_to_tell": 1}, "on_each_pair's_order": {"agree": 26, "disagree": 0, "too_close_to_tell": 2}, "mean_difference": 0.199, "mean_absolute_difference_as_percent_of_the_mean_size": 24.5, "mean_absolute_difference_in_changes_between_members_as_percent_of_their_mean_size": 5.2}, "r²SCAN-D4 against ωB97M-V": {"on_each_member's_sign": {"agree": 7, "disagree": 0, "too_close_to_tell": 1}, "on_each_pair's_order": {"agree": 26, "disagree": 0, "too_close_to_tell": 2}, "mean_difference": 0.186, "mean_absolute_difference_as_percent_of_the_mean_size": 23.0, "mean_absolute_difference_in_changes_between_members_as_percent_of_their_mean_size": 5.9}, "B2GP-PLYP-D3(BJ) against ωB97M-V": {"on_each_member's_sign": {"agree": 7, "disagree": 0, "too_close_to_tell": 1}, "on_each_pair's_order": {"agree": 26, "disagree": 0, "too_close_to_tell": 2}, "mean_difference": 0.181, "mean_absolute_difference_as_percent_of_the_mean_size": 22.3, "mean_absolute_difference_in_changes_between_members_as_percent_of_their_mean_size": 5.4}, "CCSD(T) against ωB97M-V": {"on_each_member's_sign": {"agree": 8, "disagree": 0}, "on_each_pair's_order": {"agree": 27, "disagree": 0, "too_close_to_tell": 1}, "mean_difference": 0.0113, "mean_absolute_difference_as_percent_of_the_mean_size": 3.2, "mean_absolute_difference_in_changes_between_members_as_percent_of_their_mean_size": 4.1}}}]}